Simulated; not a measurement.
{"fragment": "CH2N", "formula": "CH2N", "face": "RuAl(100)", "about": "Part of a network of reactions for the thermal atomic layer deposition of RuAl on itself. The slab was cut from the crystal at rev-vdW-DF2's lattice (a = 2.993 Å), and is 8.8 Å thick, with its lowest 57% of atoms held and Al outermost. In rev-vdW-DF2 it had the lowest surface energy of 8 endings of 5 low-index faces that aren't polar, each in its smallest cell, at chemical potentials midway between those of the film's equilibria with its two neighbouring solids. In rev-vdW-DF2's tests of this slab with Cl, CO and an adatom, a finer k-mesh than the energies' moved an energy of adsorption by up to 0.02 eV (0.9%), a wider cell (where the site was the same) by 0.02 eV (0.9%), and more held layers by 0.02 eV (1.2%), where the percentages are of those energies' mean size.", "method": "Plane-wave PAW DFT. rev-vdW-DF2 made the structures and vibrations, from starts that learned potentials proposed, and r²SCAN+rVV10, optB88-vdW and RPBE are single points on those structures. optB88-vdW is close kin to rev-vdW-DF2, so their agreement shows little, and RPBE has no dispersion, so it binds large fragments too weakly. A star marks what is adsorbed. Each fragment is alone in its cell on a clean face, where a film that grows is crowded and rough. Energies are electronic, with no zero-point energy unless they say so. The slab is Al48Ru36, with its lowest 48 atoms held, in a cell of 1.07 nm² by 25 Å, with a dipole correction. Its k-mesh is 2×2 shifted for structures and 3×3 for energies, which are extrapolated from a Gaussian smearing of 0.2 eV. Each energy had a search for lower electronic states. rev-vdW-DF2's also tested for a magnet, and the other methods have spin only where it found one. Free molecules and solids were relaxed in rev-vdW-DF2 too, in cells and meshes of their own, and each method has one cutoff for them and the slab. Atoms count as bonded within 1.22 times the sum of their covalent radii plus 0.1 Å, and hollows of different stacking aren't told apart. Wavenumbers are with the slab held still, so by the reduced mass the stretch of a bond to one of its atoms is too low, by up to about half where that atom is much the lighter.", "search": "The learned potential PET-MAD relaxed 40 starts, which were made by docking it at random sites. It then tried 16 changes to the lowest. Another learned potential relaxed 96 more starts. DFT relaxed 2 of the proposed structures.", "known_errors": ["Against 9 binding energies of H, O and small molecules on Ru, Rh and Ir, derived from measurements, the mean absolute error was 0.33 eV (29% of the mean size) in rev-vdW-DF2, 0.49 (43%) in r²SCAN+rVV10, 0.33 (29%) in optB88-vdW and 0.29 (25%) in RPBE. In rev-vdW-DF2, all of them were too strong. RPBE's error is mostly that of NH₃ and two alkanes, which it binds too weakly or not at all. In rev-vdW-DF2, 7 differences between them of over 0.2 eV (0.61 on average) were 25% off, and 100% had the right sign. So rev-vdW-DF2 missed our pass mark (0.2 eV and 25%, with differences under 50% off and 85% right in sign). Trends between faces are barely tested. No measured case had a halogen, a precursor or a large ligand, or was on Mo or a compound.", "A random 75 early fragments were searched again, about three times as hard and from another seed. In rev-vdW-DF2 that found a state over 0.1 eV lower (3% of a mean formation energy) in 6 of them, by at most 0.8 eV. The larger ones among them had had about 50 to 65 starts on PET-MAD, where later ones have 112."], "formation_energy_eV": {"reaction": "CH4(g) + NH3(g) → CH2N* + 2.5 H2(g)", "rev-vdW-DF2": 1.14, "r²SCAN+rVV10": 1.51, "optB88-vdW": 0.99, "RPBE": 1.6, "range": "0.61 eV, 47% of their mean size (0.52 eV without RPBE)", "signs": "agree"}, "in_rev-vdW-DF2": {"bonded": "N to 2 Al", "bonds_to_the_slab_Å": {"N4–Al(s)": [2.0, 2.0]}, "own_bonds_Å": {"C1–H2": 1.1, "C1–H3": 1.1, "C1–N4": 1.28}, "bader_charge_e": -1.0, "bader_charges_e": {"C1": 0.64, "H2": 0.01, "H3": 0.01, "N4": -1.67}, "work_function_eV": {"clean": 3.36, "with_it": 3.2}, "largest_move_of_a_slab_atom_Å": 0.19, "wavenumbers_cm-1": "84 136 313 328 369 527 964 1164 1429 1565 2914 2984", "poses_and_their_eV_above_it_on_the_structures_mesh": [["N to 2 Al", 0.0], ["C to 1 Al; N to 2 Al and 1 Ru", 0.08]], "structure_Å": "C1 0.00 0.00 2.89; H2 -0.52 -0.78 3.46; H3 0.52 0.77 3.47; N4 0.00 0.01 1.60; Al(s) -0.75 -1.13 0.14; Al(s) 0.76 1.15 0.14"}, "run_times": ["a search for a fragment's poses with the learned potential PET-MAD (88 atoms): 190 s on 16 vCPUs (AMD EPYC).", "relaxations with a learned potential, and not DFT (88 atoms): 11 s on one shared H100.", "rev-vdW-DF2 relaxation of a slab, 3 runs (84 to 88 atoms): 28 to 91 s each on 16 vCPUs (AMD EPYC).", "rev-vdW-DF2 single point on a slab, with a search for lower electronic states, 4 runs (84 to 88 atoms): 19 to 302 s each on 16 vCPUs (AMD EPYC).", "r²SCAN+rVV10 single point on a slab, with a search for lower electronic states, 2 runs (84 to 88 atoms): 89 to 160 s each on 16 vCPUs (AMD EPYC).", "optB88-vdW single point on a slab, with a search for lower electronic states, 2 runs (84 to 88 atoms): 42 to 59 s each on 16 vCPUs (AMD EPYC).", "RPBE single point on a slab, with a search for lower electronic states, 2 runs (84 to 88 atoms): 21 to 38 s each on 16 vCPUs (AMD EPYC).", "rev-vdW-DF2 force constants of an adsorbate by finite differences in the DFT code (88 atoms): 425 s on 16 vCPUs (AMD EPYC)."]}